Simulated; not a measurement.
{"formula": "CsSn", "space_group": "P-43n", "property": "band gap", "method": {"name": "HSE06, without phonons or spin–orbit coupling, but for the values that name the coupling", "program": "dft", "known_error": "In our tests on 150 semiconductors to which it gave 1 to 4 eV, HSE06 missed the measured gap by 0.3 eV on average, and was up to about 1 eV too narrow in ionic ones."}, "notes": ["The change that spin–orbit coupling makes to the gap is from HSE06 made self-consistent with it."], "caution": "The crystal's structure or ground state is in some doubt; see the notes after the results.", "values": {"band_gap_eV": 1.61, "gap_type": "direct", "valence_top_at": "X", "conduction_bottom_at": "X", "least_direct_gap_eV": 1.61, "band_gap_with_spin_orbit_eV": 1.59, "least_direct_gap_with_spin_orbit_eV": 1.59}, "structure": {"cell": {"a": 14.688}, "sites": [["Cs", "8e", 0.1666, 0.1666, 0.1666], ["Cs", "24i", 0.0655, 0.1414, 0.6638], ["Sn", "8e", 0.429, 0.429, 0.429], ["Sn", "24i", 0.0661, 0.4231, 0.6802]], "relaxed_in": "r²SCAN", "starting_structure": "a measured one from the Crystallography Open Database"}, "ground_state": {"method": "r²SCAN", "program": "dft", "energy_above_hull_meV_per_atom": 0, "band_gap_eV": 1.47, "band_gap_with_spin_orbit_eV": 1.45, "magnetic_order": "none"}, "notes_on_the_results": {"notes": ["The valence bands are as high at M, to within 0.01 eV.", "The remaining notes are on the crystal's structure and ground state.", "Its volume ends 5% larger than in the measured structure from which it began, which is beyond the usual error."]}, "run_times": {"this_property": ["HSE06 single point with band energies (64 atoms, 4 k-points, bands at 1 k-point): 72 s on 32 vCPUs (Intel Xeon).", "HSE06+SOC single point with band energies (64 atoms, 4 k-points, bands at 1 k-point): 16 min on 32 vCPUs (Intel Xeon).", "Together these used 9.4 vCPU-hours."]}}